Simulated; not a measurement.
{"formula": "ZnNi9O10", "space_group": "P-1", "property": "Bader charges", "method": {"name": "r²SCAN+U (U = 2.4 eV on Ni), with Bader's analysis of the density", "program": "our DFT code", "known_error": "In our tests on over 100 crystals, our DFT code's and VASP's mean charges of an element differed by 0.01 e in the median, and by about 0.3 e at most, in perchlorates, where our DFT code's match a calculation with all the electrons."}, "notes": ["A Bader charge is not an oxidation state: in a salt it's usually smaller, and in an alloy it also counts how the atoms share the space.", "Our own script averages the atoms' charges, and gives any maximum of the density on a bond between two like atoms of a non-metal or metalloid to those atoms.", "The remaining notes are on the crystal's structure and ground state.", "In our tests on oxides of divalent Mn or Ni, the gap in r²SCAN with a U was mostly too narrow, by up to 1.8 eV.", "r²SCAN+U can choose the wrong magnetic order, or give one to a crystal that really has none."], "values": {"mean_charges_e": {"Zn": 1.35, "Ni": 1.29, "O": -1.3}, "mean_basin_volumes_Å3": {"Zn": 8.1, "Ni": 8.4, "O": 10.1}}, "structure": {"cell": {"a": 5.135, "b": 5.924, "c": 6.625, "alpha": 77.18, "beta": 75.09, "gamma": 73.28}, "sites": [["Zn", "1a", 0, 0, 0], ["Ni", "1c", 0, 0.5, 0], ["Ni", "2i", 0.2005, 0.3002, 0.5996], ["Ni", "2i", 0.2005, 0.7995, 0.6001], ["Ni", "2i", 0.3989, 0.6, 0.2005], ["Ni", "2i", 0.3997, 0.1002, 0.2005], ["O", "1f", 0.5, 0, 0.5], ["O", "1h", 0.5, 0.5, 0.5], ["O", "2i", 0.0997, 0.4003, 0.2999], ["O", "2i", 0.1004, 0.8993, 0.3023], ["O", "2i", 0.3017, 0.6982, 0.8987], ["O", "2i", 0.3025, 0.2012, 0.8994]], "relaxed_in": "r²SCAN+U (U = 2.4 eV on Ni)", "starting_structure": "a calculated one from the Materials Project"}, "ground_state": {"method": "r²SCAN+U", "program": "our DFT code", "energy_above_hull_meV_per_atom": 13, "magnetic_order": "antiferromagnetic"}, "run_times": {"this_property": ["Our DFT code, r²SCAN+U single point with Bader charges (40 atoms, 120 k-points, spin-polarised): 3.0 min on 16 vCPUs (AMD EPYC)."]}}